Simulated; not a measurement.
{"formula": "Co3Si7", "space_group": "Im-3m", "property": "orbital make-up of the electronic states", "method": {"name": "r²SCAN, with Löwdin's projections of the states", "program": "our DFT code", "known_error": "In our tests on 61 crystals, our DFT code and VASP agreed within 0.05 eV on a centre and 1 point on a share nine times in ten, but another choice of orbitals often changes a share by 10 to 60% of itself, and typically moves a centre by 0.1 eV, or by 0.3 for an early metal's d and 0.7 for a metal's p."}, "notes": ["Our DFT code projects the states on free atoms' orbitals, made orthogonal by Löwdin's method, and our own script averages over energy, so counts and shares are approximate.", "A shell's centre is the mean energy of the middle 80% of its filled states, over all its element's atoms, and its marks are the means around their 10% and 90% points. Its count includes its share of the bonds, so a formally empty shell has one too.", "Energies are from the valence-band top, and states are counted down to −12 eV, or −17 for Si 3p. A shell may have gaps between its marks, so its centre is a mean and needn't be a level. Weight in a distant band can pull a mark far out, and the centre too.", "The shares of the highest filled and the lowest empty state are means over any states that are degenerate with them. Those within 0.3 eV can differ, since a flatter band nearby can outweigh that state.", "The rest of the states lies in shells that aren't named, such as most elements' outer s, or in no orbital, as between the atoms. Most metals' empty p shells aren't projected on, so their neighbours' counts and shares take in part of that weight.", "The remaining notes are on the crystal's structure and ground state.", "r²SCAN puts the magnetic metals Cr, Fe and Co too low in energy beside many of their compounds, so one that has been made can seem unstable, most of all where that element is among its competing phases.", "In an intermetallic compound, boride, carbide or silicide of a transition metal, the gap in r²SCAN can be too wide as well as too narrow."], "structure": {"cell": {"a": 7.91}, "sites": [["Co", "12e", 0.3428, 0, 0], ["Si", "12d", 0.25, 0, 0.5], ["Si", "16f", 0.1656, 0.1656, 0.1656]], "relaxed_in": "r²SCAN", "starting_structure": "a guess, made by putting other elements into a known structure and scaling its cell"}, "values": {"filled_shells": {"Co 3d": {"electrons_per_atom": 8.1, "centre_eV": -3.04, "lower_mark_eV": -5.5, "upper_mark_eV": -1.8}, "Si 3p": {"electrons_per_atom": 2.7, "centre_eV": -5.07, "lower_mark_eV": -10.5, "upper_mark_eV": -1.3}}, "shares_within_0.3_eV_of_the_valence_band_top_percent": {"Si 3p": 63, "Co 3d": 20, "the rest": 16}, "shares_within_0.3_eV_of_the_conduction_band_bottom_percent": {"Co 3d": 49, "Si 3p": 35, "the rest": 16}, "shares_of_the_highest_filled_state_percent": {"Si 3p": 67, "Co 3d": 11, "the rest": 22}, "shares_of_the_lowest_empty_state_percent": {"Co 3d": 59, "Si 3p": 28, "the rest": 13}}, "ground_state": {"method": "r²SCAN", "program": "our DFT code", "energy_above_hull_meV_per_atom": 125, "magnetic_order": "none"}, "run_times": {"this_property": ["Our DFT code, r²SCAN single point with density of states (20 atoms, 6×6×6 k-mesh, 10×10×10 k-mesh for the density of states): 12 s on 16 vCPUs (AMD EPYC)."]}}